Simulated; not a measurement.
{"material": "I4/mmm TiGa₃(001) on I4/m Hf₅Te₄(110)", "family": "joints between two conductors", "design": {"substrate": "Hf5Te4", "film": "TiGa3", "fit": 1}, "method": "One abrupt interface between two stoichiometric slabs in vacuum, at 0 K, with the film strained to the substrate. Indices are on the axes of each space group's standard setting. Each crystal was relaxed beforehand in r²SCAN+rVV10 in VASP. The learned potential PET-MAD ranked its faces and endings, and with D3 chose the arrangement, and but for magnetic metals and some other magnets set the film's thinning and inner displacements and each slab's far face, which DFT holds as they are. r²SCAN+rVV10 in our DFT code (PAW, 480 eV, dipole correction) relaxed up to 6 Å on each side of the interface, and the same atoms of each slab alone, for up to three pairs of endings. The values are those of the pair with the highest work of separation less the cost of its two cuts, which is the potential's less what the bare slabs gain in DFT.", "check_against_measurements": {"summary": "The works were compared with published values for 30 pairs. The 6 pairs of solid elements, whose values rest on estimated surface energies, were 0.27 J/m² off (root mean square), but the 24 of a metal on a carbide, nitride or boride, mostly measured as liquid drops and then raised by 28% (the median by which the solid metals' calculated surface energies exceed their liquids' measured surface tensions), were 1.3 J/m² too high on average, and their differences hardly beat predicting none (1.15 against 1.26 J/m²). The work functions of 41 faces, nearly all of elements, were 0.31 eV off, and 0.11 eV too low on average. Works between other compounds, and the distance, are unchecked. About a fifth of the library was added after this comparison: most of its magnets, ordered alloys and semimetals, every crystal of over 24 atoms, and those with Pr, Nd or a noble gas.", "properties": {"work of separation": {"bar": "missed, with an error in a change of 1.18 J/m², against a bar of 0.45 and 1.44 for predicting no change", "least_change_taken_as_resolved": "1.45 J/m²"}, "contact potential": {"bar": "missed, with an error in a change of 0.41 eV, against a bar of 0.30 and 0.82 for predicting no change", "least_change_taken_as_resolved": "0.45 eV"}}}, "warnings": ["Nothing tests how far the two crystals would react in time, or whether this interface could be grown. Other faces, endings or oxygen contents can give very different values."], "substrate": {"formula": "Hf5Te4", "space_group": "I4/m", "lattice_lengths_A": [10.664, 10.664, 3.773], "face": "(110)", "cells_in_the_ending": 1, "outer_planes_before_relaxing": "HfTe, Te at 0.8 Å, Hf at 2.1 Å, Hf at 2.5 Å", "on_the_relaxed_bare_face": "each element's outermost atom lies at a depth of 0.0 Å for Te and 0.4 Å for Hf", "bare_work_function_eV": 3.51}, "film": {"formula": "TiGa3", "space_group": "I4/mmm", "lattice_lengths_A": [3.751, 3.751, 8.709], "face": "(001)", "cells_in_the_ending": 1, "outer_planes_before_relaxing": "TiGa, Ga₂ at 2.2 Å", "on_the_relaxed_bare_face": "each element's outermost atom lies at a depth of 0.0 Å for Ga and 0.4 Å for Ti", "note": "The lattice lengths are the unstrained crystal's, and the bare levels the strained film's.", "bare_work_function_eV": 4.3}, "fit": "4 cells of TiGa₃(001) on 2 of Hf₅Te₄(110), with [100] along [001], in 56.9 Å² and 84 atoms; the film is strained by +0.6% and +0.5% in the plane and −0.2% along its normal", "values": {"work_of_separation_J_per_m2": 1.76, "shortest_distance_across_A": 2.64, "contact_potential_eV": 0.79}, "standard_errors": {}, "definitions": {"work_of_separation_J_per_m2": "The energy to part the interface into two relaxed slabs, with the film still strained.", "shortest_distance_across_A": "The shortest distance between an atom of the substrate and one of the film.", "contact_potential_eV": "The film's work function less the substrate's, on the bare faces that join."}, "search": ["the learned potential PET-MAD, with D3's dispersion, relaxed 32 placings of 2 pairs of endings, and has a work of separation of 2.13 J/m² for this one", "Hf₅Te₄ ends, before relaxing and in one cell of its face, in HfTe, Te at 0.8 Å, Hf at 2.1 Å, Hf at 2.5 Å", "TiGa₃ ends, before relaxing and in one cell of its face, in TiGa, Ga₂ at 2.2 Å"], "other_endings": ["in the same DFT with TiGa₃ ending in Ga₂, TiGa at 2.2 Å, which ranks 0.30 J/m² behind: contact potential +1.08 eV and work of separation 1.48 J/m², with a bare work function of 4.59 eV for TiGa₃ and Ga–Hf nearest across (its joined cell's furthest atom, of Hf, moved 0.72 Å)"], "bonding": "shortest distance across 2.64 Å (Ga–Hf, the film's atom first); contacts within 1.17 times their covalent radii and 0.7 Å of both atoms' shortest: Ga–Hf 5.3 per nm² at 2.64–2.95 Å, Ti–Te 7.0 per nm² at 2.68–2.97 Å, Ti–Hf 3.5 per nm² at 3.01–3.17 Å, Ga–Te 3.5 per nm² at 3.01–3.04 Å", "structure": {"cell_A": [[3.773, 0.0, 0.0], [0.0, 15.081, 0.0], [0.0, 0.0, 40.32]], "symbols": "Te Hf Te Hf Hf Hf Te Hf Te Te Hf Te Hf Hf Hf Te Hf Te Te Hf Te Hf Hf Hf Te Hf Te Te Hf Te Hf Hf Hf Te Hf Te Ga Ga Ti Ga Ga Ga Ti Ga Ga Ga Ti Ga Ga Ga Ti Ga Ga Ga Ti Ga Ga Ga Ti Ga Ga Ga Ti Ga Ga Ga Ti Ga Ga Ga Ti Ga Ga Ga Ti Ga Ga Ga Ti Ga Ga Ga Ti Ga", "substrate_atoms": 36, "positions_from_the_learned_potential_A": [[1.89, 5.84, 7.32], [1.88, 0.43, 7.73], [3.77, 2.56, 8.04], [3.77, 5.09, 9.42], [3.77, 15.07, 9.93], [1.89, 2.43, 10.29], [1.89, 5.0, 11.64], [0.0, 7.1, 12.31], [3.77, 1.76, 12.41], [0.0, 5.78, 14.88], [0.0, 0.44, 14.99], [1.89, 2.55, 15.61], [1.89, 5.13, 17.05], [1.89, 0.01, 17.42], [0.0, 2.51, 17.8], [0.0, 5.03, 19.34], [1.89, 7.19, 19.81], [1.89, 1.78, 19.9], [3.77, 13.38, 7.32], [3.77, 7.97, 7.73], [1.89, 10.1, 8.04], [1.89, 12.63, 9.42], [1.88, 7.53, 9.93], [0.0, 9.97, 10.29], [0.0, 12.54, 11.64], [1.89, 14.64, 12.31], [1.89, 9.3, 12.41], [1.89, 13.32, 14.88], [1.89, 7.98, 14.99], [0.0, 10.1, 15.54], [0.0, 12.67, 16.99], [0.0, 7.55, 17.38], [1.89, 10.06, 17.7], [1.89, 12.51, 19.27], [0.0, 14.65, 19.82], [0.0, 9.41, 19.74], [1.89, 9.13, 33.0], [0.0, 11.02, 33.0], [0.0, 9.12, 30.77], [1.89, 11.01, 30.88], [0.0, 11.01, 28.68], [1.89, 9.13, 28.68], [1.89, 11.03, 26.5], [0.0, 9.13, 26.58], [1.89, 9.11, 24.44], [0.01, 11.04, 24.38], [0.01, 12.85, 22.22], [1.89, 10.95, 22.39], [1.89, 5.36, 33.0], [0.0, 7.25, 33.0], [0.0, 5.35, 30.77], [1.89, 7.24, 30.88], [0.0, 7.24, 28.68], [1.89, 5.36, 28.68], [1.89, 7.23, 26.55], [0.0, 5.34, 26.58], [1.89, 5.34, 24.39], [0.0, 7.21, 24.44], [0.0, 9.05, 22.37], [1.89, 7.22, 22.48], [1.89, 1.59, 33.0], [0.0, 3.48, 33.0], [0.0, 1.58, 30.77], [1.89, 3.47, 30.88], [0.0, 3.47, 28.68], [1.89, 1.59, 28.68], [1.89, 3.45, 26.49], [0.0, 1.58, 26.54], [1.89, 1.51, 24.32], [0.01, 3.45, 24.34], [0.0, 5.4, 22.19], [1.89, 3.55, 22.37], [1.89, 12.9, 33.0], [0.0, 14.79, 33.0], [0.0, 12.89, 30.77], [1.89, 14.78, 30.88], [0.0, 14.78, 28.68], [1.89, 12.9, 28.68], [1.89, 14.79, 26.5], [0.0, 12.91, 26.54], [1.89, 12.97, 24.34], [0.01, 14.78, 24.31], [0.0, 1.6, 22.17], [1.89, 14.71, 22.12]], "relaxed_positions_A": [[1.89, 5.84, 7.32], [1.88, 0.43, 7.73], [3.77, 2.56, 8.04], [3.77, 5.09, 9.42], [3.77, 15.07, 9.93], [1.89, 2.43, 10.29], [1.89, 5.0, 11.64], [0.0, 7.1, 12.31], [3.77, 1.76, 12.41], [0.0, 5.78, 14.88], [0.0, 0.44, 14.99], [1.89, 2.54, 15.65], [1.89, 5.11, 17.07], [1.89, -0.01, 17.43], [0.0, 2.48, 17.84], [0.0, 5.06, 19.3], [1.89, 7.16, 19.89], [1.89, 1.73, 19.95], [3.77, 13.38, 7.32], [3.77, 7.97, 7.73], [1.89, 10.1, 8.04], [1.89, 12.63, 9.42], [1.88, 7.53, 9.93], [0.0, 9.97, 10.29], [0.0, 12.54, 11.64], [1.89, 14.64, 12.31], [1.89, 9.3, 12.41], [1.89, 13.32, 14.88], [1.89, 7.98, 14.99], [0.0, 10.09, 15.55], [0.0, 12.67, 16.96], [0.0, 7.53, 17.39], [1.89, 10.03, 17.69], [1.89, 12.51, 19.17], [0.0, 14.59, 19.86], [0.0, 9.38, 19.75], [1.89, 9.14, 33.14], [0.0, 11.03, 33.14], [0.0, 9.14, 30.91], [1.89, 11.02, 31.01], [0.0, 11.03, 28.82], [1.89, 9.14, 28.82], [1.89, 11.04, 26.64], [0.0, 9.15, 26.67], [1.89, 9.15, 24.52], [0.0, 11.04, 24.47], [0.0, 12.85, 22.32], [1.89, 10.94, 22.33], [1.89, 5.37, 33.14], [0.0, 7.26, 33.14], [0.0, 5.37, 30.91], [1.89, 7.25, 31.01], [0.0, 7.26, 28.82], [1.89, 5.37, 28.82], [1.89, 7.24, 26.65], [0.0, 5.35, 26.67], [1.89, 5.35, 24.48], [0.0, 7.24, 24.52], [0.0, 9.08, 22.4], [1.89, 7.24, 22.53], [1.89, 1.6, 33.14], [0.0, 3.49, 33.14], [0.0, 1.59, 30.91], [1.89, 3.48, 31.01], [0.0, 3.49, 28.82], [1.89, 1.6, 28.82], [1.89, 3.47, 26.61], [0.0, 1.6, 26.63], [1.89, 1.56, 24.39], [0.0, 3.47, 24.43], [0.0, 5.43, 22.22], [1.89, 3.59, 22.32], [1.89, 12.91, 33.14], [0.0, 14.8, 33.14], [0.0, 12.91, 30.91], [1.89, 14.79, 31.01], [0.0, 14.8, 28.82], [1.89, 12.91, 28.82], [1.89, 14.81, 26.61], [0.0, 12.93, 26.64], [1.89, 12.95, 24.44], [0.0, 14.8, 24.41], [0.0, 1.62, 22.23], [1.89, 14.7, 22.13]], "largest_force_eV_per_A": 0.077}, "run_times": ["structure search with the learned potential PET-MAD and D3 (84 atoms): 163 s on 16 vCPUs (AMD EPYC).", "r²SCAN+rVV10 relaxation of a slab in our DFT code, 5 runs (36 to 84 atoms): 61 to 543 s each on 16 vCPUs (AMD EPYC).", "r²SCAN+rVV10 single point of a slab in our DFT code, 5 runs (36 to 84 atoms): 33 to 187 s each on 16 vCPUs (AMD EPYC, Intel Xeon)."]}